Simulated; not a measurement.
{"formula": "C4H5LiO2", "space_group": "C2/c", "property": "Seebeck coefficient against doping and temperature", "of": {"carriers": "holes"}, "method": {"name": "Boltzmann equation at a constant relaxation time, on r²SCAN's bands with spin–orbit coupling and without rVV10", "program": "The DFT code and BoltzTraP2 26.3.1", "known_error": "In our only tests with gaps over 1 eV in r²SCAN, on three oxides and TiCoSb, whose gaps reach 2.2 eV, it fell short of all 14 measured coefficients, typically by a third. Our checks add no k-points between the lines that a note describes, so a value can occasionally be off by several times what they show, above all where many bands cross near an edge, as in a supercell."}, "notes": ["Each mass is that of one parabolic band with as many holes and the same conductivity or Seebeck coefficient.", "The values without an axis are for grains of all orientations side by side. In so low a symmetry the axes are the conductivity's principal ones, which are found anew at each doping and temperature.", "While one sign of carrier conducts, the coefficient depends on how the relaxation time changes with energy, and not on its length. The second set of values has scattering in proportion to the density of states, which in doped crystals missed measurements by more, nearly always falling short, and sometimes had the wrong sign.", "The highest power factor is sought among the dopings of 10¹⁷ to 10²¹ per cm³ that give the coefficient the carriers' own sign, and leave the Fermi level within 0.5 eV of the gap.", "Doping only moves the Fermi level in the static crystal's bands, which is crude at 10²¹ per cm³. Phonon drag and polarons are left out, and whether the crystal can be so doped or so heated isn't calculated.", "The remaining notes are on the crystal's structure and ground state.", "The gap in r²SCAN+rVV10 is typically 20 to 30% too narrow, by our tests."], "values": {"net_doping_per_cm3": [1e+18, 1e+19, 1e+20, 1e+21], "seebeck_coefficient_microvolt_per_K": {"300 K": [619, 421, 228, 69], "600 K": [698, 500, 303, 116], "900 K": [742, 544, 346, 153]}, "seebeck_coefficient_with_scattering_by_density_of_states_microvolt_per_K": {"300 K": [567, 370, 179, 29], "600 K": [647, 449, 252, 67], "900 K": [694, 496, 298, 104]}, "seebeck_coefficient_by_axis_microvolt_per_K": {"best conducting": {"300 K": [616, 418, 225, 63], "600 K": [693, 495, 298, 112], "900 K": [739, 540, 343, 151]}, "second": {"300 K": [621, 423, 231, 73], "600 K": [701, 502, 305, 117], "900 K": [743, 545, 347, 153]}, "third": {"300 K": [625, 427, 235, 80], "600 K": [706, 508, 311, 122], "900 K": [748, 550, 352, 158]}}, "conductivity_over_relaxation_time_1e18_per_ohm_m_s": {"300 K": [0.011, 0.11, 1.1, 8.6], "600 K": [0.0084, 0.084, 0.82, 6.6], "900 K": [0.006, 0.06, 0.59, 4.9]}, "conductivity_over_relaxation_time_by_axis_1e18_per_ohm_m_s": {"best conducting": {"300 K": [0.017, 0.17, 1.6, 12], "600 K": [0.013, 0.13, 1.2, 9.5], "900 K": [0.0088, 0.088, 0.86, 7.0]}, "second": {"300 K": [0.011, 0.11, 1.1, 9.0], "600 K": [0.0087, 0.087, 0.85, 6.9], "900 K": [0.0063, 0.062, 0.61, 5.1]}, "third": {"300 K": [0.0048, 0.048, 0.48, 4.2], "600 K": [0.004, 0.04, 0.39, 3.3], "900 K": [0.003, 0.029, 0.29, 2.5]}}, "fermi_level_below_the_valence_band_top_eV": {"300 K": [-0.12, -0.06, 0.0, 0.12], "600 K": [-0.31, -0.19, -0.06, 0.09], "900 K": [-0.52, -0.34, -0.16, 0.04]}, "conductivity_mass_in_electron_masses": {"300 K": [2.6, 2.6, 2.7, 3.3], "600 K": [3.3, 3.4, 3.4, 4.3], "900 K": [4.7, 4.7, 4.8, 5.8]}, "seebeck_mass_in_electron_masses": {"300 K": [2.6, 2.6, 2.6, 2.4], "600 K": [2.4, 2.4, 2.4, 2.1], "900 K": [2.3, 2.3, 2.3, 2.1]}, "highest_power_factor_over_relaxation_time_1e10_W_per_m_K2_s": {"300 K": 6.4, "600 K": 11, "900 K": 12}, "doping_at_that_power_factor_per_cm3": {"300 K": 3e+20, "600 K": 4e+20, "900 K": 6e+20}, "seebeck_coefficient_at_that_power_factor_microvolt_per_K": {"300 K": 150, "600 K": 179, "900 K": 190}, "gap_of_these_bands_eV": 4.06}, "structure": {"cell": {"a": 21.005, "b": 5.039, "c": 8.522, "beta": 104.27}, "sites": [["Li", "8f", 0.2459, 0.1477, 0.1474], ["H", "8f", 0.0055, 0.2856, 0.1081], ["H", "8f", 0.0564, 0.0002, 0.1263], ["H", "8f", 0.0678, 0.2726, 0.0041], ["H", "8f", 0.1079, 0.4445, 0.7551], ["H", "8f", 0.1359, -0.0057, 0.3925], ["C", "8f", 0.0557, 0.2162, 0.1173], ["C", "8f", 0.1025, 0.3406, 0.2569], ["C", "8f", 0.1386, 0.2088, 0.3841], ["C", "8f", 0.1839, 0.3442, 0.5214], ["O", "8f", 0.1966, 0.4125, 0.0088], ["O", "8f", 0.2082, 0.2066, 0.6466]], "relaxed_in": "r²SCAN+rVV10", "starting_structure": "a measured one from the Crystallography Open Database"}, "ground_state": {"method": "r²SCAN+rVV10", "program": "dft", "energy_above_hull_meV_per_atom": 129, "magnetic_order": "none"}, "notes_on_the_results": {"notes": ["The bands have a gap of 4.06 eV, against a gap of 4.06 eV without spin–orbit coupling.", "Within 0.3 eV of their top, the valence bands have maxima at the zone-boundary point k = (1, 0, 0) (one valley), at Γ (one valley, 0.24 eV lower) and at the zone-boundary point k = (1, 0, −0.5) (one valley, 0.27 eV lower). Here k is in the reciprocal axes of the conventional cell. Valleys with a barrier of under 15 meV between them count as one. Where two bands cross, the interpolation can make the crossing look like a valley.", "The sums count the calculated bands' states within 1.2 eV of the band edges, with BoltzTraP2's limit on the Fermi function's argument (fd._FD_XMAX) set to 60. For the second set, our script finds the mean squared velocity at each energy in bins of 0.005 meV, on up to eight randomly shifted k-meshes.", "BoltzTraP2 interpolated the bands from 474 k-points that symmetry leaves distinct, and misses further points near the edges by about 1 meV. The crystal's lattice planes lie up to 10.2 Å apart, so each k-point near a band edge was put on a line of 16 across the zone, at right angles to those planes. As a check, the sums were repeated with lines of half as many, and with a Fourier series that is smoother from one line to the next, each time with other random shifts. That changes the given tables of Seebeck coefficients and conductivities by 4% or less, with a coefficient's size taken as at least 86 μV/K and at most 500.", "The remaining notes are on the crystal's structure and ground state.", "Its volume ends 8% smaller than in the measured structure from which it began. The calculation leaves out thermal and zero-point expansion."]}, "run_times": {"this_property": ["r²SCAN single point, 2 runs (48 atoms): 9 s (24 k-points) and 14 s (96 k-points) on 16 vCPUs (AMD EPYC).", "r²SCAN single point with band energies, 3 runs (48 atoms, 24 k-points): from 9 s (bands at 26 k-points) to 16 s (bands at 61 k-points) on 16 vCPUs (AMD EPYC), summing to 39 s.", "r²SCAN+SOC single point with band energies, 2 runs (48 atoms, 24 k-points): 20 s (bands at 30 k-points) and 47 s (bands at 90 k-points) on 16 vCPUs (AMD EPYC).", "r²SCAN+SOC single point with band energies, 2 runs (48 atoms, 24 k-points, bands at 200 k-points): 4.4 to 6.2 min each on 16 vCPUs (Intel Xeon).", "BoltzTraP2, band interpolation and Boltzmann transport, 3 runs (48 atoms, 18 bands): from 14 s (242 irreducible k-points) to 17 s (474 irreducible k-points) on 4 vCPUs (AMD EPYC), summing to 46 s.", "BoltzTraP2, band interpolation and search for valleys (48 atoms, 18 bands, 80 irreducible k-points): 3 s on 4 vCPUs (Intel Xeon).", "Together these used 3.4 vCPU-hours."]}}